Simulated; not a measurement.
{"reaction": "Ru(chd)(CO)3 → Ru(CO)3 + chd", "what": "Loss of chd from tricarbonyl(1,3-cyclohexadiene)ruthenium as a neutral molecule, in the gas", "ligands": {"chd": "1,3-cyclohexadiene", "CO": "carbonyl"}, "about": "Each species is calculated as one uncharged molecule in vacuum, in its lowest form found, whatever its form in a real solid, liquid or vapour. Molecules are chosen to fill series, and some have never been made.", "series": ["Loss of L from Ru(CO)3L as a neutral molecule, in the gas"], "method": {"program": "The DFT code, in Gaussian basis sets, with all electrons and scalar relativity (X2C).", "structures": "Shapes, conformers and spins were searched with the learned potential OrbMol-v2. The lowest few of each spin were then relaxed in PBE0-D3(BJ), which also gave the harmonic vibrations. That used x2c-TZVPPall on C and H, and the energies' basis on other atoms.", "energies": "Single points on those structures, each with a search for lower electronic states, in x2c-TZVPPall (quadruple zeta from K on) with added diffuse functions, and with no counterpoise correction. Open shells are unrestricted, and so is a singlet where that lowers it. Each species has the spin that is lowest in ωB97M-V, which is the main method. ωB97M(2) is a double hybrid. Its second-order term can fail badly for a partly filled d shell, above all in the first row.", "CCSD(T)": "On restricted Hartree–Fock orbitals, in x2c-TZVPPall, plus MP2's change on going to x2c-QZVPPall with added diffuse functions. Hf to Hg instead have cc-pwCVTZ-PP and cc-pwCVQZ-PP, with core potentials. The valence is correlated, with any shells just under it, and the rest is frozen. It isn't extrapolated to a complete basis.", "thermal_terms": "An ideal gas at 1 bar, of rigid rotors with PBE0-D3(BJ)'s unscaled harmonic vibrations. The entropy of modes under about 100 cm⁻¹ is damped by Grimme's formula. Only one conformer counts, so entropies and free energies of floppy molecules are rough. All the methods share these terms, and the spin–orbit shift.", "charges_and_bond_orders": "Intrinsic charges and spin populations come from the DFT code's own form of intrinsic atomic orbitals, and bond orders are Wiberg–Mayer indices in similar orbitals.", "spin_orbit_coupling": "Its shift is that of self-consistent two-component PBE0, in a triple-zeta basis with spin–orbit core potentials on heavy atoms. A light degenerate radical has its first-order lowering instead, and a free F, Cl or Br atom has its hydride's shift plus that lowering (an atom's from the DFT code's built-in PBE atom)."}, "check_against_measurements": "This reaction counts as unchecked, as the check had too few cases like it. On 25 measured binding enthalpies of neutral ligands (mostly CO on transition metals, and amines and ethers on group 13), ωB97M-V is off by a mean of 13 kJ/mol (12%), and misses the marks that were set beforehand.", "check_of_the_search": "Of 139 random reactions that were searched again, with 2.5 times the effort and other random starts, 0 of 263 species and 2 of 32 saddles came out over 4 kJ/mol lower. The largest fall in a barrier was 41 kJ/mol (13%). The reaction enthalpies moved by a mean of 0.1 kJ/mol (0.04%). That leaves out 1 whose repeat hadn't ended.", "products_less_reactants": {"enthalpy_at_298_K_kJ_per_mol": {"ωB97M-V": 269.5, "PBE0-D3(BJ)": 269.0, "r²SCAN-D4": 269.3, "ωB97M(2)": 304.5, "CCSD(T)": 283.1}, "agreement": "The 5 values agree on its sign. They span 36 kJ/mol, or 13% of ωB97M-V's.", "its_parts_kJ_per_mol": {"ωB97M-V electronic energy": 277.1, "spin–orbit shift": -0.1, "PBE0-D3(BJ) zero-point energy": -9.5, "heating to 298 K": 2.0}, "PBE0-D3(BJ)_entropy_at_298_K_J_per_mol_K": 206, "ωB97M-V_Gibbs_energy_at_1_bar_kJ_per_mol": {"298 K": 208, "500 K": 165, "700 K": 122}, "D3(BJ)_dispersion's_part_of_PBE0's_value_kJ_per_mol": 21.9}, "the_broken_bond_in_PBE0-D3(BJ)": {"ligand": "chd", "binds": "by 4 of its 4 possible donor atoms", "distances_Å": {"Ru–C": [2.178, 2.179, 2.203, 2.203]}, "sum_of_those_bonds'_orders": 1.49, "ligand's_intrinsic_charge_e": -0.35, "ligand's_Bader_charge_e": -0.25, "electronic_energy_to_part_the_unrelaxed_fragments_kJ_per_mol": 530, "their_relaxation_afterwards_kJ_per_mol": {"the rest": -77, "the ligand": -175}}, "ceilings_on_the_rate": {"method": "A rough ceiling, as no path was searched: the equilibrium constant, times the rate at which the two products would rejoin if every collision of hard spheres 5 Å across did so, and at most kT/h. A barrier to rejoining, a change of spin or the need to line up makes the real rate lower, perhaps by powers of ten. It's the forward rate alone, in the high-pressure limit, so a small molecule at a reactor's pressure can be far slower, and a surface far faster. The rates aren't checked against measurements, and an error of 10 kJ/mol changes one 8-fold at 300 °C. The methods share their entropies, whose error can be tenfold too, and isn't in the spread.", "200 °C": {"log10_of_the_rate_per_s": {"ωB97M-V": -9.1, "PBE0-D3(BJ)": -9.0, "r²SCAN-D4": -9.1, "ωB97M(2)": -13.0, "CCSD(T)": -10.6}, "spread_across_methods_in_powers_of_ten": 3.9, "in_ωB97M-V": {"set_by": "the products' parting", "ΔH_kJ_per_mol": 268, "log10_of_the_prefactor_of_exp(−ΔH/RT)_per_s": 20.5}}, "300 °C": {"log10_of_the_rate_per_s": {"ωB97M-V": -3.9, "PBE0-D3(BJ)": -3.8, "r²SCAN-D4": -3.9, "ωB97M(2)": -7.1, "CCSD(T)": -5.1}, "spread_across_methods_in_powers_of_ten": 3.2, "in_ωB97M-V": {"set_by": "the products' parting", "ΔH_kJ_per_mol": 267, "log10_of_the_prefactor_of_exp(−ΔH/RT)_per_s": 20.4}}, "400 °C": {"log10_of_the_rate_per_s": {"ωB97M-V": -0.2, "PBE0-D3(BJ)": -0.2, "r²SCAN-D4": -0.2, "ωB97M(2)": -3.0, "CCSD(T)": -1.3}, "spread_across_methods_in_powers_of_ten": 2.8, "in_ωB97M-V": {"set_by": "the products' parting", "ΔH_kJ_per_mol": 265, "log10_of_the_prefactor_of_exp(−ΔH/RT)_per_s": 20.3}}}, "species": [{"species": "Ru(chd)(CO)3", "name": "tricarbonyl(1,3-cyclohexadiene)ruthenium", "formula": "C9H8O3Ru", "spin": "singlet", "spins_tried": ["singlet", "triplet"], "starts_relaxed": {"by the learned potential": 30, "by DFT, until clearly higher": 3}, "in_PBE0-D3(BJ)": {"bonds_to_the_centre": [{"ligand": "chd", "count": 1, "binds": "by 4 of its 4 possible donor atoms", "distances_Å": {"Ru–C": [2.178, 2.179, 2.203, 2.203]}, "sum_of_those_bonds'_orders": 1.49, "ligand's_intrinsic_charge_e": -0.35}, {"ligand": "CO", "count": 3, "distances_Å": {"Ru–C": 1.906}, "bond_order": 0.85, "relaxed_force_constant_N_per_m": 286, "ligand's_intrinsic_charge_e": -0.09}], "angles_degrees": {"C–Ru–C": [93, 98], "C–Ru–chd": [118, 122]}, "centre's_charge_e": {"intrinsic": 0.64, "Bader": 0.76}, "dipole_moment_D": 2.65, "highest_filled_level_eV": -6.57, "orbital_gap_eV": 5.84, "zero_point_energy_kJ_per_mol": 396.4, "entropy_at_298_K_J_per_mol_K": 462, "strongest_harmonic_infrared_bands_[cm⁻¹,km/mol]": [[537, 64], [556, 79], [2092, 1921], [2157, 663], [3038, 85]], "atoms_Å": "Ru 0.000 0.000 0.000; C -2.637 1.335 -0.861; C -1.546 2.249 -1.422; C -0.248 1.495 -1.599; C -0.271 0.177 -2.155; C -1.277 -0.666 -1.634; C -2.108 -0.063 -0.638; H -3.492 1.290 -1.545; H -3.022 1.727 0.082; H -1.853 2.669 -2.387; H -1.378 3.100 -0.760; H 0.608 2.108 -1.863; H 0.482 -0.197 -2.836; H -1.328 -1.714 -1.900; H -2.781 -0.732 -0.111; C -0.269 1.214 1.445; O -0.478 1.973 2.269; C 1.915 0.025 -0.026; O 3.053 0.069 -0.063; C -0.065 -1.634 0.997; O -0.139 -2.605 1.589"}}, {"species": "Ru(CO)3", "name": "tricarbonylruthenium", "formula": "C3O3Ru", "spin": "singlet", "spins_tried": ["singlet", "triplet"], "electronic_energies_of_other_low_spins_over_this_one_kJ_per_mol": {"triplet": {"ωB97M-V": 30.9, "PBE0-D3(BJ)": 32.8, "r²SCAN-D4": 33.7, "ωB97M(2)": 52.9}}, "starts_relaxed": {"by the learned potential": 22, "by DFT, until clearly higher": 11}, "in_PBE0-D3(BJ)": {"bonds_to_the_centre": [{"ligand": "CO", "count": 2, "distances_Å": {"Ru–C": 1.918}, "bond_order": 0.94, "relaxed_force_constant_N_per_m": 229, "ligand's_intrinsic_charge_e": -0.09}, {"ligand": "CO", "count": 1, "distances_Å": {"Ru–C": 1.799}, "bond_order": 1.38, "relaxed_force_constant_N_per_m": 426, "ligand's_intrinsic_charge_e": 0.01}], "angles_degrees": {"C–Ru–C": [88, 147]}, "centre's_charge_e": {"intrinsic": 0.17, "Bader": 0.53}, "dipole_moment_D": 2.65, "highest_filled_level_eV": -6.51, "orbital_gap_eV": 3.43, "zero_point_energy_kJ_per_mol": 64.8, "entropy_at_298_K_J_per_mol_K": 365, "strongest_harmonic_infrared_bands_[cm⁻¹,km/mol]": [[410, 68], [611, 17], [625, 27], [2071, 2763], [2164, 154]], "atoms_Å": "Ru 0.000 0.000 0.000; C -0.843 -0.932 -1.448; O -1.187 -1.608 -2.300; C 1.559 0.213 1.095; O 2.551 0.173 1.658; C -0.520 -1.333 1.091; O -0.866 -2.169 1.794"}}, {"species": "chd", "name": "1,3-cyclohexadiene", "formula": "C6H8", "smiles": "C1=CCCC=C1", "spin": "singlet"}], "run_times": ["search over shapes, conformers and spins, with the learned potential OrbMol-v2, 3 runs (7 to 21 atoms): 26 to 258 s each on 4 vCPUs (AMD EPYC).", "PBE0-D3(BJ) relaxations and vibrations, in the DFT code (21 atoms): 360 s on 16 vCPUs (AMD EPYC).", "single points in four functionals, with PBE0's charges and bond orders, in the DFT code (21 atoms): 139 s on 16 vCPUs (AMD EPYC).", "PBE0-D3(BJ) relaxations and vibrations, in the DFT code, 2 runs (7 to 14 atoms): 26 to 2,906 s each on 4 vCPUs (AMD EPYC).", "single points in four functionals, with PBE0's charges and bond orders, in the DFT code, 3 runs (7 to 14 atoms): 58 to 170 s each on 4 vCPUs (AMD EPYC).", "PBE0 single points without and with spin–orbit coupling, in the DFT code (21 atoms): 18 s on 8 vCPUs (AMD EPYC).", "CCSD(T) in a triple-zeta basis, and MP2 in a quadruple-zeta one, in the DFT code (21 atoms): 39 s on one H200.", "PBE0 single points without and with spin–orbit coupling, in the DFT code, 2 runs (7 to 14 atoms): 6 to 11 s each on 4 vCPUs (AMD EPYC).", "CCSD(T) in a triple-zeta basis, and MP2 in a quadruple-zeta one, in the DFT code, 2 runs (7 to 14 atoms): 39 to 45 s each on 16 vCPUs (AMD EPYC).", "PBE0-D3(BJ) single points of the two unrelaxed fragments, in the DFT code (7 atoms): 27 s on 8 vCPUs (AMD EPYC)."]}